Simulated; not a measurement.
{"fragment": "Ni(CH2CHCH2)", "formula": "NiC3H5", "covered_by": "Si*, 15 in the cell, or 13.0 a nm²", "face": "NiSi(111)", "about": "Part of a network of reactions for the thermal atomic layer deposition of NiSi on itself. The slab was cut from the crystal at rev-vdW-DF2's lattice (a = 5.156, b = 3.364, c = 5.600 Å), and is 8.2 Å thick, with its lowest 57% of atoms held and Ni and Si outermost. In rev-vdW-DF2 it had the lowest surface energy, by only 1 to 3%, of 39 endings of 9 low-index faces that aren't polar, each in its smallest cell, at chemical potentials midway between those of the film's equilibria with its two neighbouring solids. In rev-vdW-DF2's tests of this slab with Cl, CO and an adatom, a finer k-mesh than the energies' moved an energy of adsorption by up to 0.01 eV (0.8%), a wider cell (where the site was the same) by 0.009 eV (0.7%), and more held layers by 0.03 eV (2.3%), where the percentages are of those energies' mean size.", "method": "Plane-wave PAW DFT in our DFT code. rev-vdW-DF2 made the structures and vibrations, from starts that learned potentials proposed, and r²SCAN+rVV10, optB88-vdW and RPBE are single points on those structures. optB88-vdW is close kin to rev-vdW-DF2, so their agreement shows little. RPBE has no dispersion, so it binds large fragments too weakly, to the slab and to each other. A star marks what is adsorbed. Energies are electronic, with no zero-point energy unless they say so. PET-MAD ran with D3 dispersion. The slab is Ni42Si48, with its lowest 51 atoms held, in a cell of 1.16 nm² by 27.5 Å, with a dipole correction. Its k-mesh is 2×2 shifted for structures and 3×3 shifted for energies, which are extrapolated from a Gaussian smearing of 0.2 eV. Each energy had a search for lower electronic states. rev-vdW-DF2's also tested for a magnet, and the other methods have spin only where it found one. In a bond or a structure the slab's atoms are marked (s) and the layer's (l), and z is from the slab's highest atom under the layer alone. Atoms count as bonded within 1.22 times the sum of their covalent radii plus 0.1 Å, and hollows of different stacking aren't told apart. Wavenumbers are with the slab held still, so by the reduced mass the stretch of a bond to one of its atoms is too low, by up to about half where that atom is much the lighter. The layer is held still too, so the stretch of a heavy atom's bond to one of its light atoms can be several times too low. The layer serves as the surface. Its atoms stay near their places in the lowest arrangement found in which all touch the slab, and none of the slab's moves by over about 1.8 Å. Each energy is taken against that layer alone. Whatever the equation names is added to the whole layer. Whether such a layer would form, or last at a process's temperature, isn't tested here.", "the_layer_alone_in_rev-vdW-DF2": {"copies_by_their_bonds": {"Si to 2 Si": 6, "Si to 2 Ni and 1 Si": 3, "Si to 1 Ni and 2 Si": 3, "Si to 1 Ni and 1 Si": 3}, "contacts_of_bonding_length_between_copies": {"Si–Si": 21}}, "known_errors": ["Against 9 binding energies of H, O and small molecules on Ru, Rh and Ir, derived from measurements, the mean absolute error was 0.33 eV (29% of the mean size) in rev-vdW-DF2, 0.49 (43%) in r²SCAN+rVV10, 0.33 (29%) in optB88-vdW and 0.29 (25%) in RPBE. In rev-vdW-DF2, all of them were too strong. RPBE's error is mostly that of NH₃ and two alkanes, which it binds too weakly or not at all. In rev-vdW-DF2, 7 differences between them of over 0.2 eV (0.61 on average) were 25% off, and 100% had the right sign. So rev-vdW-DF2 missed our pass mark (0.2 eV and 25%, with differences under 50% off and 85% right in sign). Trends between faces are barely tested. No measured case had a halogen, a precursor or a large ligand, or was on Mo or a compound.", "In all 26 whole reactions that were checked against tabulated enthalpies (of metal halides, carbonyls and RuO₄), all four methods put the way from the gaseous precursor to the film too far uphill, by a mean 1.6 to 1.9 eV a molecule (47% to 57% of the mean size). Their spread doesn't show this error, and how it's shared among the steps is unknown.", "That check is of clean faces. Among spectators only two values were checked, water's binding among O on Ru and CO's barrier to burning among O on Rh (with 0.44 of a layer, against the measured 0.5), and the mean absolute error was 0.18 eV (20% of the mean size) in rev-vdW-DF2, 0.33 (37%) in r²SCAN+rVV10, 0.18 (21%) in optB88-vdW and 0.27 (30%) in RPBE. These are too few for a pass.", "A lower arrangement may exist. A fragment that is no step's reactant has seldom had such a start.", "Of 161 random states and tops on covered faces, a search twice as long from another seed found one lower by over 0.1 eV for 29 (18%), by 1.12 eV at most, and only a higher one for 25. It found one for 1 of the 2 that had none.", "In 14 random cases with no spin in the narrower cells, VASP's r²SCAN+rVV10 gave the saddles' heights over their two ends within 0.008 eV of this program's on average (1.0% of their mean size), and 0.04 eV at worst."], "search": "The learned potential PET-MAD relaxed 112 starts, and then 64 changes to the lowest. Another learned potential relaxed the lowest again, with more starts. DFT relaxed 5 of the proposed structures.", "reaction": "Ni(solid) + 3 CH4(g) → Ni(CH2CHCH2)* + 3.5 H2(g)", "its_energy_eV": {"covered": {"rev-vdW-DF2": 1.81, "r²SCAN+rVV10": 2.22, "optB88-vdW": 1.8, "RPBE": 2.65, "range": "0.85 eV, 40% of their mean size (0.42 eV without RPBE)", "signs": "agree"}, "clean": {"rev-vdW-DF2": 1.27, "r²SCAN+rVV10": 1.44, "optB88-vdW": 1.24, "RPBE": 2.17}}, "rise_from_the_clean_face_eV": {"rev-vdW-DF2": 0.54, "r²SCAN+rVV10": 0.78, "optB88-vdW": 0.56, "RPBE": 0.48, "range": "0.30 eV, 51% of their mean size (0.24 eV without RPBE)", "signs": "agree"}, "in_rev-vdW-DF2": {"bonded": "Ni to 1 Ni and 5 Si; C to 1 Si", "bonded_on_the_clean_face": "Ni to 1 Ni and 3 Si; C to 1 Si", "bonds_to_the_slab_Å": {"Ni1–Si(l)": [2.3, 2.39, 2.4, 2.47], "Ni1–Si(s)": [2.4], "Ni1–Ni(s)": [2.71], "C2–Si(l)": [1.95]}, "own_bonds_Å": {"C2–H3": 1.1, "C2–H4": 1.1, "C2–C5": 1.49, "C5–H6": 1.09, "Ni1–C7": 2.16, "C5–C7": 1.38, "C7–H8": 1.09, "C7–H9": 1.09}, "bader_charge_e": -0.76, "bader_charges_e": {"Ni1": -0.15, "C2": -0.57, "H3": 0.02, "H4": 0.03, "C5": -0.07, "H6": 0.04, "C7": -0.12, "H8": 0.03, "H9": 0.04}, "work_function_eV": {"the_layer_alone": 4.43, "with_it": 4.07}, "structure_Å": "Ni1 0.00 0.00 2.15; C2 -2.09 -1.21 4.36; H3 -2.72 -0.44 4.82; H4 -2.26 -2.17 4.87; C5 -0.65 -0.84 4.33; H6 0.06 -1.66 4.46; C7 -0.15 0.44 4.26; H8 -0.81 1.31 4.38; H9 0.90 0.62 4.51; Ni(s) 0.31 -1.20 -0.26; Si(s) -0.41 1.05 0.03; Si(l) -0.57 -2.35 1.65; Si(l) 1.95 -0.94 1.37; Si(l) 1.78 1.54 1.66; Si(l) -2.18 0.86 1.70; Si(l) -2.58 -1.33 2.47"}, "run_times": ["a search for a fragment's layers with the learned potential PET-MAD (111 atoms): 1,681 s on 16 vCPUs (AMD EPYC).", "anneals by molecular dynamics, and relaxations with a learned potential, and not DFT (105 atoms): 44 s on one shared H100.", "relaxations with a learned potential, and not DFT, 2 runs (105 to 114 atoms): 4 to 25 s each on one shared H100.", "rev-vdW-DF2 relaxation of a slab in our DFT code, 9 runs (105 to 114 atoms): 53 to 322 s each on 16 vCPUs (AMD EPYC, Intel Xeon).", "rev-vdW-DF2 single point on a slab in our DFT code, with a search for lower electronic states, 5 runs (105 to 114 atoms): 46 to 740 s each on 16 vCPUs (AMD EPYC, Intel Xeon).", "a search for a fragment's poses with the learned potential PET-MAD (114 atoms): 750 s on 16 vCPUs (Intel Xeon).", "r²SCAN+rVV10 single point on a slab in our DFT code, with a search for lower electronic states, 2 runs (105 to 114 atoms): 336 to 355 s each on 16 vCPUs (AMD EPYC, Intel Xeon).", "optB88-vdW single point on a slab in our DFT code, with a search for lower electronic states, 2 runs (105 to 114 atoms): 111 to 130 s each on 16 vCPUs (Intel Xeon).", "RPBE single point on a slab in our DFT code, with a search for lower electronic states, 2 runs (105 to 114 atoms): 66 to 80 s each on 16 vCPUs (Intel Xeon).", "rev-vdW-DF2 force constants of an adsorbate by finite differences in our DFT code, 2 runs (114 atoms): 616 to 771 s each on 16 vCPUs (Intel Xeon)."]}